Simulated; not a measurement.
{"formula": "SrNiF6", "space_group": "R-3m", "property": "refractive index and optical absorption", "method": {"name": "r²SCAN+U by independent particles, moved to HSE06's gap, without excitons, local fields, phonons or spin–orbit coupling", "program": "dft", "known_error": "In our test on pyrite, in which so large a shift was set by d levels, this method put the edge of absorption over 1 eV too high."}, "notes": ["The onsets share the error of HSE06's gap. In our tests on eight compounds of Cr, Fe, Co or Ni without moments, HSE06's gap was always wider than the measured one, by 0.5 to 2.3 eV, about as much as it lay above plain r²SCAN's.", "The remaining notes are on the crystal's structure and ground state.", "In a compound of low-spin Fe, Co or Ni without moments, the gap in r²SCAN+U can be too wide as well as too narrow."], "caution": "Some of these results are doubtful; see the notes after them.", "structure": {"cell": {"a": 7.105, "c": 6.626}, "sites": [["Sr", "3a", 0, 0, 0], ["Ni", "3b", 0, 0, 0.5], ["F", "18h", 0.115, 0.885, 0.6614]], "relaxed_in": "r²SCAN+U (U = 2.4 eV on Ni)", "starting_structure": "a measured one from the Crystallography Open Database"}, "values": {"refractive_index_at_long_wavelengths": 1.75, "electronic_permittivity": 3.06, "refractive_index_at_589_nm": 1.8, "refractive_index_at_589_nm_by_polarisation": {"across c": 1.77, "along c": 1.85}, "birefringence_at_long_wavelengths": 0.068, "birefringence_at_589_nm": 0.076, "abbe_number": 20, "onset_of_direct_absorption_at_1_per_μm_eV": 4.2, "onset_above_band_gap_eV": 0.26, "onset_of_direct_absorption_at_10_per_μm_eV": 4.53, "direct_absorption_at_589_nm_per_μm": 0, "efficiency_of_an_ideal_solar_cell_0.5_μm_thick_by_direct_absorption_percent": 0.0}, "ground_state": {"method": "r²SCAN+U", "program": "dft", "energy_above_hull_meV_per_atom": 0, "magnetic_order": "none"}, "notes_on_the_results": {"notes": ["The shift to HSE06's gap, of 1.66 eV, is probably set by d or f levels. It would then be false for the other transitions, and this spectrum far from the real one.", "Every transition is moved up by 1.66 eV, which makes the least direct gap 3.93 eV, as in HSE06. That is also its band gap.", "The transition across r²SCAN+U's least direct gap, at Γ, is forbidden or nearly so: its Kane energy 2|p|²/m is under 0.01 eV. The first transition at that point whose mean Kane energy is 1 eV or more lies 2.63 eV higher.", "The polarisations' onsets lie close together: their spread, from where one reaches 1 per μm to where all do, is 0.03 eV.", "Up to 11 eV, the mean ε₂, smoothed, has peaks of 5.2 at 5.3 eV and 5.3 at 6.8 eV.", "If this gap lies between the filled and the empty d levels of Ni, HSE06 may overstate it, since in pyrite it sets such levels over 1 eV farther apart than GW does (Zhang and Jiang, 2021, Front. Chem. 9, 747972). The onsets would then be too high, and the index too low."]}, "run_times": {"this_property": ["HSE06 single point with band energies (8 atoms, 5×5×5 k-mesh, bands at 3 k-points): 13 s on 16 vCPUs (AMD EPYC).", "r²SCAN+U single point with independent-particle optics, 2 runs (8 atoms, 432 k-points): 14 s (1 k-point for the optics, 22 empty bands) and 3.8 min (33 empty bands) on 4 vCPUs (AMD EPYC).", "Together these used 19 vCPU-minutes."]}}